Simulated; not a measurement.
{"formula": "CaZn2As2", "space_group": "P-3m1", "property": "point defect", "of": {"defect": "As vacancy"}, "method": {"name": "HSE06 supercell at one k-point, with the atoms held where r²SCAN left them after a search in PBEsol, and corrected for its size", "program": "VASP 6.6.1, with our DFT code for the band gap and the permittivities, and pydefect 0.10.1 for the correction", "known_error": "Seven anion vacancies' levels were 0.5 eV from measured ones on average."}, "notes": ["Charges from +3 to −1 were calculated, in a supercell of 50 atoms whose images lie 10.0 Å apart. There, at one mean-value k-point, away from Γ, VASP relaxed 14 defect structures with PBEsol, and then, with r²SCAN, the best at each charge that the defect held. A relaxation stops, often at its first step in the second functional, once it is predicted to gain under 4 meV more in the first or 8 meV in the second, and that gain is counted. One that runs out of steps may have up to 50 meV left. The size correction (after Kumagai and Oba) uses a static permittivity of 18 to 21 by axis."], "caution": "Some of these results are doubtful; see the notes after them.", "structure": {"cell": {"a": 4.146, "c": 6.99}, "sites": [["Ca", "1a", 0, 0, 0], ["Zn", "2d", "1/3", "2/3", 0.3691], ["As", "2d", "1/3", "2/3", 0.7404]], "relaxed_in": "r²SCAN", "starting_structure": "a measured one from the Crystallography Open Database"}, "values": {"host_band_gap_eV": 1.28, "stable_charges": null, "transition_levels": [{"charges": "+1/0", "above_valence_band_eV": null, "below_conduction_band_eV": null}, {"charges": "0/-1", "above_valence_band_eV": null, "below_conduction_band_eV": null}]}, "ground_state": {"method": "r²SCAN", "program": "our DFT code", "energy_above_hull_meV_per_atom": 0, "magnetic_order": "none"}, "notes_on_the_results": {"notes": ["VASP then ran HSE06 on three of the defect's structures and on the perfect cell, with the atoms held. Those are the states that were stable in r²SCAN or might become so, and the hybrid hasn't tested any other charge. The valence-band top is the perfect cell's highest level, moved by r²SCAN's step from its k-point to the true top, and the gap of 1.3 eV is HSE06's by our DFT code.", "The study in r²SCAN has these doubts. A separate search, for the crystal's doping limits, found this defect lower, with a formation energy at the valence-band top of 3.76 eV at a charge of −2 and 4.95 eV at −3. So which charges are stable isn't settled, nor is any level or energy that this undercuts. With the Fermi level at the conduction-band bottom, Zn on As's site and a distant vacancy of Zn together cost 1.5 eV less, so there this vacancy may turn into such a pair. The hybrid ran only on its structures, so a level beside a charge of +1, 0, −1, −2 and −3 isn't settled here either.", "As the Fermi level rises through the gap, the defect's charge seems to go from +1 to 0, then −1. (+1/0) isn't settled, and came out 0.92 eV above the valence-band top and 0.36 eV below the conduction-band bottom. (0/−1) isn't settled, and came out 1.03 eV above the valence-band top and 0.25 eV below the conduction-band bottom.", "Counting from the valence-band top, the study from r²SCAN's energies, in the same gap, has (+1/0) at 0.78 eV; (0/−1) at 0.95 eV. Not all of that study's levels are settled.", "At a charge of +1, its 4 nearest Zn (at first 2.51 to 2.60 Å away) move by up to 0.5 Å inwards, and its 3 nearest Ca (at first 3.00 Å away) move about 0.1 Å outwards. At a charge of 0, with one unpaired electron and 39% of the atoms' spin on two Zn, its 4 nearest Zn (at first 2.51 to 2.60 Å away) move by up to 0.6 Å inwards, and its 3 nearest Ca (at first 3.00 Å away) move about 0.05 Å outwards. At a charge of −1, its 4 nearest Zn (at first 2.51 to 2.60 Å away) move by 0.2 to 0.5 Å inwards, and its 3 nearest Ca (at first 3.00 Å away) move by up to 0.2 Å outwards and 0.1 Å inwards.", "The remaining notes are on the crystal's structure and ground state.", "At its size, the gap in r²SCAN is typically 20 to 40% too narrow, by our tests, and can be under half the real one."]}, "run_times": {"this_property": ["Our DFT code, r²SCAN single point (5 atoms, 144 k-points): 6 s on 4 vCPUs (AMD EPYC).", "Our DFT code, HSE06 single point with band energies (5 atoms, 196 k-points, bands at 1 k-point): 22 s on 16 vCPUs (AMD EPYC).", "Our DFT code, r²SCAN single point with band energies (5 atoms, 240 k-points, bands at 4 k-points): 5 s on 4 vCPUs (AMD EPYC).", "Our DFT code, r²SCAN DFPT Γ-point phonons, permittivity and Born charges with their ground state (5 atoms, 243 k-points, 1,125-point k-mesh for the density and further k-points of its own for the field's response): 39 s on 16 vCPUs (AMD EPYC).", "pydefect, finite-size charge corrections, 17 runs: 2 to 3 s each on 4 vCPUs (AMD EPYC), summing to 38 s.", "Its runs, timed or not, include those on the perfect crystal, and the semilocal search for the defect's structures."]}}